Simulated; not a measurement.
{"formula": "Sr3GaSn3", "space_group": "C2/m", "property": "Bader charges", "method": {"name": "r²SCAN, with Bader's analysis of the density", "program": "our DFT code", "known_error": "In our tests on over 100 crystals, our DFT code's and VASP's mean charges of an element differed by 0.01 e in the median, and by about 0.3 e at most, in perchlorates, where our DFT code's match a calculation with all the electrons."}, "notes": ["Sites are numbered by element in the order of the structure's list, and are given only where an element's atoms differ by 0.05 e or more.", "A Bader charge is not an oxidation state: in a salt it's usually smaller, and in an alloy it also counts how the atoms share the space.", "Our own script averages the atoms' charges, and gives any maximum of the density on a bond between two like atoms of a non-metal or metalloid to those atoms.", "Electrons between the atoms, as in an electride, count as an atom's unless the density has a maximum there.", "The values leave out spin–orbit coupling."], "values": {"mean_charges_e": {"Sr": 1.33, "Ga": -0.47, "Sn": -1.17}, "charges_of_unlike_sites_e": {"Sn1": -0.83, "Sn2": -1.33, "Sn3": -1.36}, "mean_basin_volumes_Å3": {"Sr": 22.1, "Ga": 26.6, "Sn": 42.9}}, "structure": {"cell": {"a": 12.114, "b": 4.939, "c": 15.646, "beta": 108.89}, "sites": [["Sr", "4i", 0.0194, 0, 0.3842], ["Sr", "4i", 0.1038, 0, 0.9222], ["Sr", "4i", 0.2295, 0, 0.2305], ["Ga", "4i", 0.2826, 0, 0.6085], ["Sn", "4i", 0.3417, 0, 0.4498], ["Sn", "4i", 0.3906, 0, 0.9231], ["Sn", "4i", 0.4816, 0, 0.7676]], "relaxed_in": "r²SCAN", "starting_structure": "a calculated one from the Alexandria database"}, "ground_state": {"method": "r²SCAN", "program": "our DFT code", "energy_above_hull_meV_per_atom": 49, "magnetic_order": "none"}, "run_times": {"this_property": ["Our DFT code, r²SCAN single point with Bader charges (14 atoms, 240 k-points): 22 s on 16 vCPUs (AMD EPYC)."]}}